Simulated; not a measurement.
{"formula": "LaTa2Ru3", "space_group": "P4/mmm", "property": "electric field gradients and quadrupole couplings", "method": {"name": "r²SCAN", "program": "dft", "known_error": "In our tests on 74 crystals, 83 quadrupole couplings of various elements lay typically 10% from the measured ones, and within 25% four times in five, though small ones can be far off."}, "notes": ["The gradients are for atoms at rest. Vzz is the tensor's principal value of largest size. A coupling is the size of eQVzz/h, for the isotope's tabulated quadrupole moment Q (Stone, IAEA, INDC(NDS)-0833, 2021). A site's number counts its element's sites in the structure's order.", "Spin–orbit coupling is left out, which can move the gradients at and beside Ta. In our tests it moved some heavy elements' by next to nothing, and Bi's in Bi₂Se₃ by over half."], "caution": "Some of these results are doubtful; see the notes after them.", "structure": {"cell": {"a": 3.158, "c": 10.787}, "sites": [["La", "1a", 0, 0, 0], ["Ta", "2g", 0, 0, 0.3457], ["Ru", "1d", 0.5, 0.5, 0.5], ["Ru", "2h", 0.5, 0.5, 0.2198]], "relaxed_in": "r²SCAN", "starting_structure": "a guess, made by putting other elements into another crystal's structure, and relaxing or resizing it with learned potentials"}, "values": {"sites": {"La": {"Vzz_1e21_V_per_m2": -26.6, "asymmetry": 0.0, "Vzz_axis": "along c", "isotope": "139La", "quadrupole_coupling_size_MHz": 132, "highest_NQR_line_MHz": 28.3}, "Ta": {"Vzz_1e21_V_per_m2": 7.36, "asymmetry": 0.0, "isotope": "181Ta", "quadrupole_coupling_size_MHz": 564, "highest_NQR_line_MHz": 121}, "Ru1": {"Vzz_1e21_V_per_m2": -3.88, "asymmetry": 0.0, "isotope": "101Ru", "quadrupole_coupling_size_MHz": 43.2, "highest_NQR_line_MHz": 13.0}, "Ru2": {"Vzz_1e21_V_per_m2": -2.76, "asymmetry": 0.0, "isotope": "101Ru", "quadrupole_coupling_size_MHz": 30.7, "highest_NQR_line_MHz": 9.21}}}, "ground_state": {"method": "r²SCAN", "program": "dft", "energy_above_hull_meV_per_atom": 13, "magnetic_order": "none"}, "notes_on_the_results": {"notes": ["At Ta, Ru1 and Ru2, a coarser mesh of k-points may change the gradient by up to a quarter, or by 0.04 × 10²¹ V/m² where it is small."]}, "run_times": {"this_property": ["r²SCAN single point with electric field gradients (6 atoms, 3,610 k-points): 12 s on 16 vCPUs (AMD EPYC).", "r²SCAN single point with electric field gradients (6 atoms, 1,600 k-points): 25 s on 4 vCPUs (AMD EPYC).", "Together these used 4.9 vCPU-minutes."]}}